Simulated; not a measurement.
{"material": "InP/ZnSe₀.₆₂₅Te₀.₃₇₅ on InP(110)", "family": "junctions between semiconductors of different families", "design": {"substrate": "InP", "face": "110", "first": "InP", "second": "ZnSe0.625Te0.375"}, "junction": "InP/ZnSe₀.₆₂₅Te₀.₃₇₅ on InP(110)", "substrate": "InP", "face": "110", "method": "VASP. Each layer is strained to the substrate's lattice and relaxed in r²SCAN+rVV10. Its band edges are HSE06's, plus the shift that spin–orbit coupling gives the valence edge in r²SCAN. A superlattice of the two, relaxed in r²SCAN, lines them up. An alloy's conduction edge is the centre of its lowest unfolded valley. Its valence edge comes from the centre of its cell's three top levels, split again by the standard three-band formula, with its parents' calculated splitting under this strain and the cell's own strength of spin–orbit coupling.", "check_against_measurements": {"summary": "Against 14 measured junctions between families, the barrier for holes missed by 0.38 eV on average and by up to 0.75. Ten have germanium or its tin alloy as one side, six of them from one laboratory, and all ten steps came out too large in size. Only two join a III–V to a II–VI, and both came out about 0.2 eV too small. The other two, with silicon and copper chloride, came out 0.6 eV too small, and silicon-rich layers were left out of these rules after that was seen. Ten were measured on (001), where the offset depends on the interface's make-up, and all were calculated on (110). Barriers for electrons missed by 0.34 on average, their changes were no better than predicting none, and the gaps weren't scored.", "properties": {"barrier for holes": {"bar": "missed, with values 0.38 eV off on average against a bar of 0.34, though its error in a change is 0.17 where predicting no change has 0.49", "least_change_taken_as_resolved": "0.65 eV"}}, "failed": {"barrier for electrons": "an error in a change of 0.34 eV, against a bar of 0.17 and 0.33 for predicting no change"}}, "limits": "The atoms are at rest and the interfaces abrupt. Each layer is taken as coherent and uniform, whether or not it could be grown so. This method's gaps are mostly too small, by up to about 0.3 eV in cubic III–V compounds, 0.5 in cubic II–VI ones and 0.9 in ZnO, so it can close a narrow gap that is really open. Real interfaces between families mix and dope each other, which is left out. Against the centre of the top levels in cells of 256 atoms, in r²SCAN without spin–orbit coupling, an alloy's valence edge was mostly within 0.04 eV, but up to 0.12 too low in alloys of very unlike anions, whose highest, partly localised level lay up to 0.18 above it. The small cell also mixes the valleys, so the conduction edge can lie 0.3 eV above the cell's lowest level, and is then uncertain by about 0.1.", "definition": "A barrier is the step in energy that a carrier meets in passing from the first layer into the second, as the mean of the superlattice's two interfaces. For electrons it is the second layer's conduction edge less the first's, and for holes the first layer's valence edge less the second's.", "barriers_eV": {"HSE06": {"electrons": 0.396, "holes": 0.095}, "HSE06 with spin–orbit coupling": {"electrons": 0.396, "holes": -0.04}}, "alignment_as_calculated": "of type II, with electrons in the first layer and holes in the second, whose edges lie 1.34 eV apart, though its smaller barrier is near enough to zero for the method's error to change the type", "first_layer": {"material": "InP", "cell": "four atoms", "unstrained_a_by_Vegards_law_A": 5.885, "mean_strain_in_plane_percent": 0.0, "strain_along_growth_axis_percent": -0.0, "mean_tensile_stress_in_plane_GPa": -0.0, "mean_bond_lengths_A": {"In–P": 2.548}, "band_gap_eV": {"HSE06": 1.411, "HSE06 with spin–orbit coupling": 1.384}, "HSE06_valleys_above_conduction_edge_eV": {"Γ": [0.0], "L": [0.81, 0.81, 0.81, 0.81], "X": [0.97, 0.97, 0.97], "Δ": [1.04, 1.04, 1.04]}, "r2SCAN_splitting_of_top_two_valence_bands_eV": 0.0, "structure_before_relaxing": {"cell_A": [[4.161, 0.0, 0.0], [0.0, 5.885, 0.0], [0.0, 0.0, 4.161]], "symbols": ["In", "P", "In", "P"], "positions_A": [[0.0, 0.0, 1.04], [0.0, 1.471, 3.121], [2.081, 2.942, 3.121], [2.081, 4.414, 1.04]]}, "structure_after_relaxing": {"cell_A": [[4.161, 0.0, 0.0], [0.0, 5.885, 0.0], [0.0, 0.0, 4.161]], "symbols": ["In", "P", "In", "P"], "positions_A": [[0.0, 0.0, 1.04], [0.0, 1.471, 3.121], [2.081, 2.942, 3.121], [2.081, 4.414, 1.04]]}}, "second_layer": {"material": "ZnSe0.625Te0.375", "cell": "one special quasirandom structure of 32 atoms", "unstrained_a_by_Vegards_law_A": 5.812, "mean_strain_in_plane_percent": 1.26, "strain_along_growth_axis_percent": -0.81, "mean_tensile_stress_in_plane_GPa": 1.5, "mean_bond_lengths_A": {"Zn–Se": 2.482, "Zn–Te": 2.619}, "band_gap_eV": {"HSE06": 1.901, "HSE06 with spin–orbit coupling": 1.74}, "HSE06_valleys_above_conduction_edge_eV": {"Γ": [0.0], "L": [0.96, 0.96, 1.11, 1.11], "X": [1.37, 1.37, 1.34], "Δ": [1.45, 1.45, 1.44]}, "splitting_of_top_two_valence_bands_from_its_parents_under_this_strain_eV": 0.093, "small_cells_own_highest_level_above_the_valence_edge_eV": 0.089, "structure_before_relaxing": {"cell_A": [[8.323, 0.0, 0.0], [0.0, 11.77, 0.0], [0.0, 0.0, 8.158]], "symbols": ["Zn", "Se", "Zn", "Se", "Zn", "Se", "Zn", "Se", "Zn", "Se", "Zn", "Se", "Zn", "Se", "Zn", "Te", "Zn", "Se", "Zn", "Se", "Zn", "Se", "Zn", "Te", "Zn", "Te", "Zn", "Te", "Zn", "Te", "Zn", "Te"], "positions_A": [[0.0, 0.0, 1.02], [0.0, 1.471, 3.059], [2.081, 2.942, 3.059], [2.081, 4.414, 1.02], [0.0, 0.0, 5.099], [0.0, 1.471, 7.138], [2.081, 2.942, 7.138], [2.081, 4.414, 5.099], [0.0, 5.885, 1.02], [0.0, 7.356, 3.059], [2.081, 8.828, 3.059], [2.081, 10.299, 1.02], [0.0, 5.885, 5.099], [0.0, 7.356, 7.138], [2.081, 8.828, 7.138], [2.081, 10.299, 5.099], [4.161, 0.0, 1.02], [4.161, 1.471, 3.059], [6.242, 2.942, 3.059], [6.242, 4.414, 1.02], [4.161, 0.0, 5.099], [4.161, 1.471, 7.138], [6.242, 2.942, 7.138], [6.242, 4.414, 5.099], [4.161, 5.885, 1.02], [4.161, 7.356, 3.059], [6.242, 8.828, 3.059], [6.242, 10.299, 1.02], [4.161, 5.885, 5.099], [4.161, 7.356, 7.138], [6.242, 8.828, 7.138], [6.242, 10.299, 5.099]]}, "structure_after_relaxing": {"cell_A": [[8.323, 0.0, 0.0], [0.0, 11.77, 0.0], [0.0, 0.0, 8.153]], "symbols": ["Zn", "Se", "Zn", "Se", "Zn", "Se", "Zn", "Se", "Zn", "Se", "Zn", "Se", "Zn", "Se", "Zn", "Te", "Zn", "Se", "Zn", "Se", "Zn", "Se", "Zn", "Te", "Zn", "Te", "Zn", "Te", "Zn", "Te", "Zn", "Te"], "positions_A": [[0.095, 0.093, 1.019], [0.032, 1.538, 3.021], [2.066, 2.958, 3.047], [2.05, 4.37, 1.019], [0.003, 0.204, 5.095], [0.032, 1.538, 7.169], [2.066, 2.958, 7.144], [2.03, 4.357, 5.095], [0.013, 5.828, 1.019], [0.04, 7.308, 3.026], [1.991, 8.847, 2.957], [2.052, 10.367, 1.019], [0.092, 5.923, 5.095], [0.04, 7.308, 7.165], [1.991, 8.847, 7.234], [2.052, 10.365, 5.095], [4.064, 0.058, 1.019], [4.129, 1.539, 3.022], [6.256, 2.858, 2.959], [6.284, 4.365, 1.019], [4.153, 0.165, 5.095], [4.129, 1.539, 7.169], [6.256, 2.858, 7.232], [6.269, 4.37, 5.095], [4.167, 5.655, 1.019], [4.131, 7.312, 3.027], [6.341, 8.734, 3.056], [6.267, 10.359, 1.019], [4.042, 5.749, 5.095], [4.131, 7.312, 7.164], [6.341, 8.734, 7.134], [6.267, 10.367, 5.095]]}}, "superlattice_before_relaxing": {"cell_A": [[8.323, 0.0, 0.0], [0.0, 11.77, 0.0], [0.0, 0.0, 32.95]], "symbols": ["In", "P", "In", "P", "In", "P", "In", "P", "In", "P", "In", "P", "In", "P", "In", "P", "In", "P", "In", "P", "In", "P", "In", "P", "In", "P", "In", "P", "In", "P", "In", "P", "In", "P", "In", "P", "In", "P", "In", "P", "In", "P", "In", "P", "In", "P", "In", "P", "In", "P", "In", "P", "In", "P", "In", "P", "In", "P", "In", "P", "In", "P", "In", "P", "Zn", "Se", "Zn", "Se", "Zn", "Se", "Zn", "Se", "Zn", "Se", "Zn", "Se", "Zn", "Se", "Zn", "Te", "Zn", "Se", "Zn", "Se", "Zn", "Se", "Zn", "Te", "Zn", "Te", "Zn", "Te", "Zn", "Te", "Zn", "Te", "Zn", "Se", "Zn", "Se", "Zn", "Se", "Zn", "Se", "Zn", "Se", "Zn", "Se", "Zn", "Se", "Zn", "Te", "Zn", "Se", "Zn", "Se", "Zn", "Se", "Zn", "Te", "Zn", "Te", "Zn", "Te", "Zn", "Te", "Zn", "Te"], "positions_A": [[0.0, 0.0, 1.04], [0.0, 1.471, 3.121], [2.081, 2.942, 3.121], [2.081, 4.414, 1.04], [0.0, 0.0, 5.202], [0.0, 1.471, 7.282], [2.081, 2.942, 7.282], [2.081, 4.414, 5.202], [0.0, 0.0, 9.363], [0.0, 1.471, 11.444], [2.081, 2.942, 11.444], [2.081, 4.414, 9.363], [0.0, 0.0, 13.524], [0.0, 1.471, 15.605], [2.081, 2.942, 15.605], [2.081, 4.414, 13.524], [0.0, 5.885, 1.04], [0.0, 7.356, 3.121], [2.081, 8.828, 3.121], [2.081, 10.299, 1.04], [0.0, 5.885, 5.202], [0.0, 7.356, 7.282], [2.081, 8.828, 7.282], [2.081, 10.299, 5.202], [0.0, 5.885, 9.363], [0.0, 7.356, 11.444], [2.081, 8.828, 11.444], [2.081, 10.299, 9.363], [0.0, 5.885, 13.524], [0.0, 7.356, 15.605], [2.081, 8.828, 15.605], [2.081, 10.299, 13.524], [4.161, 0.0, 1.04], [4.161, 1.471, 3.121], [6.242, 2.942, 3.121], [6.242, 4.414, 1.04], [4.161, 0.0, 5.202], [4.161, 1.471, 7.282], [6.242, 2.942, 7.282], [6.242, 4.414, 5.202], [4.161, 0.0, 9.363], [4.161, 1.471, 11.444], [6.242, 2.942, 11.444], [6.242, 4.414, 9.363], [4.161, 0.0, 13.524], [4.161, 1.471, 15.605], [6.242, 2.942, 15.605], [6.242, 4.414, 13.524], [4.161, 5.885, 1.04], [4.161, 7.356, 3.121], [6.242, 8.828, 3.121], [6.242, 10.299, 1.04], [4.161, 5.885, 5.202], [4.161, 7.356, 7.282], [6.242, 8.828, 7.282], [6.242, 10.299, 5.202], [4.161, 5.885, 9.363], [4.161, 7.356, 11.444], [6.242, 8.828, 11.444], [6.242, 10.299, 9.363], [4.161, 5.885, 13.524], [4.161, 7.356, 15.605], [6.242, 8.828, 15.605], [6.242, 10.299, 13.524], [0.095, 0.093, 17.664], [0.032, 1.538, 19.667], [2.066, 2.958, 19.692], [2.05, 4.37, 17.664], [0.003, 0.204, 21.741], [0.032, 1.538, 23.815], [2.066, 2.958, 23.789], [2.03, 4.357, 21.741], [0.013, 5.828, 17.664], [0.04, 7.308, 19.671], [1.991, 8.847, 19.602], [2.052, 10.367, 17.664], [0.092, 5.923, 21.741], [0.04, 7.308, 23.81], [1.991, 8.847, 23.879], [2.052, 10.365, 21.741], [4.064, 0.058, 17.664], [4.129, 1.539, 19.667], [6.256, 2.858, 19.604], [6.284, 4.365, 17.664], [4.153, 0.165, 21.741], [4.129, 1.539, 23.814], [6.256, 2.858, 23.877], [6.269, 4.37, 21.741], [4.167, 5.655, 17.664], [4.131, 7.312, 19.672], [6.341, 8.734, 19.702], [6.267, 10.359, 17.664], [4.042, 5.749, 21.741], [4.131, 7.312, 23.809], [6.341, 8.734, 23.78], [6.267, 10.367, 21.741], [0.095, 0.093, 25.817], [0.032, 1.538, 27.819], [2.066, 2.958, 27.845], [2.05, 4.37, 25.817], [0.003, 0.204, 29.893], [0.032, 1.538, 31.967], [2.066, 2.958, 31.941], [2.03, 4.357, 29.893], [0.013, 5.828, 25.817], [0.04, 7.308, 27.824], [1.991, 8.847, 27.754], [2.052, 10.367, 25.817], [0.092, 5.923, 29.893], [0.04, 7.308, 31.962], [1.991, 8.847, 32.032], [2.052, 10.365, 29.893], [4.064, 0.058, 25.817], [4.129, 1.539, 27.82], [6.256, 2.858, 27.757], [6.284, 4.365, 25.817], [4.153, 0.165, 29.893], [4.129, 1.539, 31.966], [6.256, 2.858, 32.03], [6.269, 4.37, 29.893], [4.167, 5.655, 25.817], [4.131, 7.312, 27.825], [6.341, 8.734, 27.854], [6.267, 10.359, 25.817], [4.042, 5.749, 29.893], [4.131, 7.312, 31.962], [6.341, 8.734, 31.932], [6.267, 10.367, 29.893]]}, "superlattice_after_relaxing": {"cell_A": [[8.323, 0.0, 0.0], [0.0, 11.77, 0.0], [0.0, 0.0, 32.95]], "symbols": ["In", "P", "In", "P", "In", "P", "In", "P", "In", "P", "In", "P", "In", "P", "In", "P", "In", "P", "In", "P", "In", "P", "In", "P", "In", "P", "In", "P", "In", "P", "In", "P", "In", "P", "In", "P", "In", "P", "In", "P", "In", "P", "In", "P", "In", "P", "In", "P", "In", "P", "In", "P", "In", "P", "In", "P", "In", "P", "In", "P", "In", "P", "In", "P", "Zn", "Se", "Zn", "Se", "Zn", "Se", "Zn", "Se", "Zn", "Se", "Zn", "Se", "Zn", "Se", "Zn", "Te", "Zn", "Se", "Zn", "Se", "Zn", "Se", "Zn", "Te", "Zn", "Te", "Zn", "Te", "Zn", "Te", "Zn", "Te", "Zn", "Se", "Zn", "Se", "Zn", "Se", "Zn", "Se", "Zn", "Se", "Zn", "Se", "Zn", "Se", "Zn", "Te", "Zn", "Se", "Zn", "Se", "Zn", "Se", "Zn", "Te", "Zn", "Te", "Zn", "Te", "Zn", "Te", "Zn", "Te"], "positions_A": [[-0.003, -0.052, 1.113], [-0.004, 1.448, 3.156], [2.074, 2.911, 3.101], [2.066, 4.328, 0.987], [0.002, -0.037, 5.226], [0.003, 1.448, 7.295], [2.082, 2.921, 7.273], [2.083, 4.388, 5.188], [0.005, -0.019, 9.379], [0.003, 1.432, 11.472], [2.084, 2.901, 11.438], [2.083, 4.381, 9.364], [0.008, -0.025, 13.574], [0.023, 1.438, 15.66], [2.087, 2.888, 15.53], [2.089, 4.4, 13.499], [-0.004, 5.788, 1.097], [-0.004, 7.338, 3.114], [2.078, 8.815, 3.106], [2.059, 10.261, 1.008], [0.002, 5.862, 5.203], [0.003, 7.326, 7.292], [2.082, 8.802, 7.293], [2.083, 10.265, 5.208], [0.005, 5.859, 9.382], [0.003, 7.332, 11.466], [2.084, 8.806, 11.448], [2.083, 10.278, 9.371], [0.01, 5.866, 13.561], [0.018, 7.262, 15.694], [2.087, 8.731, 15.556], [2.089, 10.272, 13.539], [4.154, -0.079, 1.061], [4.16, 1.441, 3.11], [6.244, 2.917, 3.136], [6.248, 4.322, 1.026], [4.159, -0.025, 5.204], [4.162, 1.447, 7.288], [6.245, 2.917, 7.291], [6.239, 4.393, 5.215], [4.164, -0.02, 9.378], [4.169, 1.433, 11.476], [6.249, 2.91, 11.451], [6.247, 4.384, 9.375], [4.167, -0.015, 13.589], [4.151, 1.43, 15.697], [6.249, 2.854, 15.541], [6.246, 4.395, 13.523], [4.157, 5.734, 1.205], [4.16, 7.339, 3.166], [6.24, 8.821, 3.106], [6.254, 10.257, 1.003], [4.159, 5.867, 5.239], [4.162, 7.333, 7.311], [6.245, 8.798, 7.28], [6.24, 10.269, 5.204], [4.164, 5.851, 9.379], [4.169, 7.341, 11.439], [6.249, 8.813, 11.419], [6.247, 10.283, 9.348], [4.164, 5.869, 13.512], [4.157, 7.256, 15.631], [6.249, 8.681, 15.482], [6.247, 10.271, 13.506], [0.098, 0.154, 17.597], [0.031, 1.57, 19.642], [2.072, 2.984, 19.699], [2.079, 4.459, 17.7], [0.008, 0.23, 21.716], [0.03, 1.557, 23.802], [2.063, 2.974, 23.782], [2.029, 4.385, 21.742], [0.02, 5.918, 17.613], [0.044, 7.327, 19.688], [1.992, 8.859, 19.605], [2.067, 10.394, 17.675], [0.092, 5.945, 21.751], [0.038, 7.337, 23.811], [1.992, 8.869, 23.874], [2.055, 10.393, 21.732], [4.068, 0.13, 17.644], [4.132, 1.572, 19.679], [6.251, 2.899, 19.592], [6.269, 4.457, 17.669], [4.155, 0.19, 21.74], [4.13, 1.563, 23.809], [6.257, 2.879, 23.869], [6.269, 4.399, 21.734], [4.177, 5.832, 17.478], [4.132, 7.334, 19.622], [6.345, 8.735, 19.717], [6.26, 10.401, 17.707], [4.04, 5.775, 21.702], [4.129, 7.335, 23.783], [6.338, 8.758, 23.78], [6.27, 10.394, 21.738], [0.088, 0.113, 25.81], [0.023, 1.576, 27.8], [2.059, 2.987, 27.838], [2.053, 4.396, 25.807], [-0.012, 0.228, 29.856], [0.003, 1.578, 31.928], [2.062, 3.021, 32.004], [2.023, 4.378, 29.898], [0.016, 5.846, 25.808], [0.036, 7.334, 27.807], [1.989, 8.868, 27.745], [2.051, 10.393, 25.809], [0.086, 5.943, 29.86], [0.013, 7.398, 31.887], [1.98, 8.917, 32.07], [2.038, 10.392, 29.879], [4.067, 0.08, 25.808], [4.124, 1.575, 27.796], [6.246, 2.898, 27.758], [6.284, 4.393, 25.807], [4.142, 0.174, 29.835], [4.136, 1.573, 31.889], [6.234, 2.948, 32.095], [6.265, 4.396, 29.899], [4.171, 5.683, 25.8], [4.125, 7.331, 27.822], [6.334, 8.752, 27.883], [6.264, 10.375, 25.831], [4.036, 5.766, 29.893], [4.144, 7.414, 31.919], [6.34, 8.892, 32.075], [6.259, 10.395, 29.919]]}, "run_times": ["r²SCAN+rVV10 relaxation of a strained layer in VASP, 2 runs (4 to 32 atoms): 53 to 2,256 s each on 16 vCPUs (AMD EPYC, Intel Xeon).", "r²SCAN and HSE06 levels of a strained layer in VASP, 2 runs (4 to 32 atoms): 90 to 2,377 s each on 16 vCPUs (AMD EPYC, Intel Xeon).", "r²SCAN levels of a strained layer, without and with spin–orbit coupling, in VASP, 2 runs (4 to 32 atoms): 52 to 1,082 s each on 16 vCPUs (AMD EPYC, Intel Xeon).", "r²SCAN relaxation of the superlattice in VASP (128 atoms): 5,203 s on 60 vCPUs (AMD EPYC)."]}